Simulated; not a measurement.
{"formula": "BaEuCu2S2F2", "space_group": "P4mm", "property": "electric field gradients and quadrupole couplings", "method": {"name": "r²SCAN", "program": "dft", "known_error": "In our tests on 74 crystals, none a known magnet or with a U, 83 quadrupole couplings lay typically 10% from the measured ones, but small ones can be far off, and in four salts with nearly degenerate d orbitals Fe's Mössbauer splittings were mostly 1.6 to 3 times too large."}, "notes": ["The gradients are for atoms at rest. Vzz is the tensor's principal value of largest size. A coupling is the size of eQVzz/h, for the isotope's tabulated quadrupole moment Q (Stone, IAEA, INDC(NDS)-0833, 2021). A site's number counts its element's sites in the structure's order.", "Spin–orbit coupling is left out, which can move the gradients at and beside Eu. In our tests it moved some heavy elements' by next to nothing, and Bi's in Bi₂Se₃ by over half.", "We haven't compared a gradient at Eu with measurement, so the known error doesn't cover it.", "The gradients are those of the magnetic state, whose order, uneven filling of the orbitals or slight distortion can give a site a gradient or an asymmetry that the structure's symmetry forbids. Where it makes a site's atoms differ, the largest is given. An NQR line leaves out the hyperfine field of that order, which would split it.", "The remaining notes are on the crystal's structure and ground state.", "r²SCAN can make the volume of a compound of divalent Eu 5% too small.", "r²SCAN puts europium's filled 4f states too high, so the real gap may be much wider than r²SCAN's.", "r²SCAN can choose the wrong magnetic order, or give one to a crystal that really has none."], "caution": "The crystal's structure or ground state is in some doubt; see the notes after the results.", "values": {"sites": {"Ba": {"Vzz_1e21_V_per_m2": -5.89, "asymmetry": 0.0, "isotope": "137Ba", "quadrupole_coupling_size_MHz": 33.6, "highest_NQR_line_MHz": 16.8}, "Eu": {"Vzz_1e21_V_per_m2": 2.0, "asymmetry": 0.0, "isotope": "151Eu", "quadrupole_coupling_size_MHz": 43.7, "highest_NQR_line_MHz": 13.1}, "Cu": {"Vzz_1e21_V_per_m2": -1.05, "asymmetry": 0.5, "Vzz_axis": "at right angles to c", "isotope": "63Cu", "quadrupole_coupling_size_MHz": 5.59, "highest_NQR_line_MHz": 2.91}, "S1": {"Vzz_1e21_V_per_m2": -1.72, "asymmetry": 0.0, "isotope": "33S", "quadrupole_coupling_size_MHz": 2.89, "highest_NQR_line_MHz": 1.45}, "S2": {"Vzz_1e21_V_per_m2": 0.51, "asymmetry": 0.0, "isotope": "33S", "quadrupole_coupling_size_MHz": 0.859, "highest_NQR_line_MHz": 0.43}, "F": {"Vzz_1e21_V_per_m2": -1.99, "asymmetry": 0.53}}}, "structure": {"cell": {"a": 3.995, "c": 8.841}, "sites": [["Ba", "1a", 0, 0, 0], ["Eu", "1b", 0.5, 0.5, 0.3542], ["Cu", "2c", 0.5, 0, 0.663], ["S", "1a", 0, 0, 0.5125], ["S", "1b", 0.5, 0.5, 0.8183], ["F", "2c", 0.5, 0, 0.1904]], "relaxed_in": "r²SCAN", "starting_structure": "a calculated one from the Open Quantum Materials Database"}, "ground_state": {"method": "r²SCAN", "program": "dft", "energy_above_hull_meV_per_atom": 47, "magnetic_order": "ferromagnetic", "kind_of_order_is_decided_in_this_method": false}, "notes_on_the_results": {"notes": ["By Löwdin's projections, Cu's d orbitals hold 9.82 electrons, and dxy + dx²−y² − (dxz + dyz)/2 − dz² is −0.01, with z along the axis of Vzz. These counts move charge from anions to cations, so they compare only between sites with like neighbours, and to about 0.03 electron. A positive imbalance makes Vzz more positive, but uneven p orbitals, which aren't counted, often outweigh it.", "The remaining notes are on the crystal's structure and ground state.", "The magnetic order is undecided, since the lowest states are too close to rank with confidence."]}, "run_times": {"this_property": ["r²SCAN single point with electric field gradients (8 atoms, 392 k-points, spin-polarised): 1.7 min on 4 vCPUs (Intel Xeon).", "r²SCAN single point (8 atoms, 392 k-points, spin-polarised): 2.1 min on 4 vCPUs (Intel Xeon).", "Together these used 15 vCPU-minutes."]}}